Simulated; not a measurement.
{"formula": "CoAl", "space_group": "Pm-3m", "property": "a first look at the mean thermal expansion and, from orthorhombic up, each axis's", "method": {"name": "quasi-harmonic phonons in a learned potential, starting from the crystal as relaxed in r²SCAN", "program": "the learned potential PET-OMat", "settings": {"potential": "PET-OMat"}, "run_in": "PET-OMat", "by_quantity": ["bulk modulus: PET-OMat, Reuss's bound at 300 K, on a structure that the potential relaxed and DFT didn't", "Grüneisen parameter, linear thermal expansion: PET-OMat, quasi-harmonic to first order, on a structure that the potential relaxed and DFT didn't, at 300 K", "heat capacity: PET-OMat, quasi-harmonic to first order, at constant pressure, on a structure that the potential relaxed and DFT didn't, at 300 K", "mean linear thermal expansion: PET-OMat, quasi-harmonic to first order, on a structure that the potential relaxed and DFT didn't"], "in_general": "The potential, not DFT, relaxes the crystal, whose phonons are calculated with it pulled and pushed. Grüneisen's relation gives the expansion, at the volume of 0 K. A potential's phonons can change erratically with strain. Which axis expands most is often wrong. The potential gives the forces and stresses. Our own scripts relax the crystal and take its compliance and force constants by finite differences, phonopy interpolates those, and the scripts sum over the modes.", "caveats": ["This first-order formula was chosen here over the full quasi-harmonic one because it matched measured expansions better, and this crystal may have been among those compared."]}, "notes": ["Thermal expansion, quasi-harmonic to first order, in the learned potential PET-OMat, which learned PBE. The potential itself relaxed the crystal, to 11.59 Å³ per atom, and every value here is for that structure, which DFT didn't relax. The phonons are on a dense mesh, with the crystal pulled and pushed a little. It leaves out electrons, spins, defects, melting and other changes of phase, and any anharmonicity beyond the modes' shift with strain. PET-OMat takes no spins as input, and learned mostly from parallel ones."], "values": {"mean_linear_thermal_expansion_at_300_K_by_a_learned_potential_in_10⁻⁶/K": 10.5, "mean_linear_thermal_expansion_from_300_to_1000_K_by_a_learned_potential_in_10⁻⁶/K": 11.6, "mean_Grüneisen_parameter_at_300_K_by_a_learned_potential": 1.75, "thermal_pressure_coefficient_at_300_K_by_a_learned_potential_in_MPa/K": 5.39, "Reuss_bulk_modulus_at_300_K_by_a_learned_potential_in_GPa": "167.6 (and 176.2 at 0 K without vibrations)", "heat_capacity_at_constant_pressure_at_300_K_by_a_learned_potential_in_J/(K·mol_of_atoms)": 22.0, "thermal_expansion_along_a_at_300_K_by_a_learned_potential_in_10⁻⁶/K": 10.5, "thermal_expansion_along_b_at_300_K_by_a_learned_potential_in_10⁻⁶/K": 10.5, "thermal_expansion_along_c_at_300_K_by_a_learned_potential_in_10⁻⁶/K": 10.5}, "structure": {"cell": {"a": 2.834}, "sites": [["Co", "1a", 0, 0, 0], ["Al", "1b", 0.5, 0.5, 0.5]], "relaxed_in": "r²SCAN", "starting_structure": "a calculated one from the Open Quantum Materials Database"}, "notes_on_the_results": {"notes": ["At 300 K the mean linear coefficient is 10.5 × 10⁻⁶/K. The mean coefficient is 4.4 at 100 K, 8.9 at 200 K, 11.1 at 400 K, 11.5 at 500 K, 11.8 at 700 K, 11.9 at 1000 K and 12.0 at 1300 K, and averages 11.6 from 300 to 1000 K. The modes and the stiffness are kept as at 0 K, so a real crystal's coefficient usually rises further when hot.", "At 300 K the coefficient is the mean Grüneisen parameter, 1.75, times the heat capacity, 3.08 J/(K cm³), over three times the bulk modulus, 171.4 GPa by Reuss's bound, all at the volume that zero-point motion gives at 0 K. The first two multiply to the thermal pressure coefficient, by which the pressure rises at fixed volume: 5.39 MPa/K.", "The lower half of the modes, at 192 cm⁻¹ on average and with 86% of their kinetic energy on Co, have a Grüneisen parameter of 1.73, and add 5.5 × 10⁻⁶/K to the mean coefficient. For the upper half (338 cm⁻¹, 86% on Al) those are 1.77 and 4.9.", "Zero-point motion changes the static crystal's volume by +0.69%, and warming to 300 K by a further +0.55%. That takes the bulk modulus from the static crystal's 176.2 GPa to 167.6. The heat capacity at 300 K is 21.7 J/(K·mol of atoms) at constant volume, and 22.0 at constant pressure."]}, "run_times": {"this_calculation": ["The learned potential PET-OMat, relaxation (2 atoms): 10 s on 4 vCPUs (AMD EPYC).", "The learned potential PET-OMat, relaxation, and quasi-harmonic phonons in supercells (2-atom unit cell): 24 s on 4 vCPUs (AMD EPYC).", "Together these used 2.3 vCPU-minutes."]}}